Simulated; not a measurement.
{"formula": "CsCuPSe3", "space_group": "P2_1/c", "property": "relaxed structure and formation energy", "method": {"name": "r²SCAN+rVV10", "program": "dft"}, "notes": ["A learned potential took the relaxation's first steps, and DFT finished it. No distortion of lower symmetry was looked for, except any that an order of spins or orbitals brings, so the crystal may be unstable against one.", "The hull is built from a list of measured and predicted phases of these elements, in the same method. Most of those were relaxed by a learned potential and then loosely by DFT, which in a few left the potential's cell as it was.", "In our tests the cohesive energies of 22 transition metals missed by 0.4 eV per atom on average, and a compound carries its elements' errors in proportion.", "A label such as Cs1 counts that element's sites, in the structure's order.", "The formation energy is relative to bcc Cs, fcc Cu, black P (measured enthalpies usually start from red P or else from white P, which lies higher) and trigonal Se.", "Our list of phases has no other structure of this formula, so none was compared.", "r²SCAN+rVV10 puts Cu's and Ag's filled d levels too high, so such a compound's gap is typically 0.6 to 1.1 eV too narrow, and can close."], "values": {"formation_energy_eV_per_atom": -0.635, "energy_above_hull_meV_per_atom": 0, "cohesive_energy_eV_per_atom": 3.4, "band_gap_eV": 1.55, "gap_is_direct": false, "least_direct_gap_eV": 1.68, "density_g_per_cm3": 4.62, "volume_Å3_per_atom": 27.79, "magnetic_order": "none", "dimensions_of_bonding": 3, "is_polar": false, "nearest_neighbours_Å": {"P–Se": 2.19, "Cu–Se": 2.36, "Cs–Cu": 3.54}, "neighbours": {"Cs1": "1 Cu at 3.64 Å, 11 Se at 3.70 to 4.17 Å and 1 P at 3.86 Å [2 more P at 4.34 to 4.44 Å]", "Cs2": "1 Cu at 3.54 Å, 12 Se at 3.67 to 4.27 Å and 1 P at 3.99 Å [2 more P at 4.30 to 4.36 Å]", "Cu1 and Cu2": "3 Se at 2.36 to 2.38 Å, 1 Cu at 2.68 to 2.69 Å and 1 Cs at 3.54 to 3.64 Å [CuSe₃, with angles of 113 to 126°]", "P1 and P2": "3 Se at 2.19 to 2.20 Å, 1 P at 2.28 Å and 1 Cs at 3.86 to 3.99 Å", "Se1, Se2, Se3 and Se6": "1 P at 2.19 to 2.20 Å, 1 Cu at 2.36 to 2.38 Å (P–Se–Cu 88 to 96°) and 4 Cs at 3.68 to 4.27 Å", "Se4 and Se5": "1 P at 2.20 Å, 1 Cu at 2.36 Å (P–Se–Cu 96 to 98°) and 3 Cs at 3.67 to 4.02 Å"}, "lowest_mixture_of_other_formulas": [{"formula": "Cs4P2Se6", "space_group": "P2_1/c", "share_of_atoms": 0.452, "formation_energy_eV_per_atom": -1.017, "structure_is_from": "OQMD"}, {"formula": "Cu3PSe4", "space_group": "Pmn2_1", "share_of_atoms": 0.387, "formation_energy_eV_per_atom": -0.195, "structure_is_from": "the Materials Project"}, {"formula": "CsCuP2Se5", "space_group": "P2_1/c", "share_of_atoms": 0.145, "formation_energy_eV_per_atom": -0.464, "structure_is_by_analogy": true}, {"formula": "CuP2", "space_group": "P2_1/c", "share_of_atoms": 0.016, "formation_energy_eV_per_atom": -0.168, "structure_is_from": "the Materials Project"}], "energy_above_that_mixture_meV_per_atom": -30}, "measured": ["Measured: band gap 2.44 eV (powder, 295 K, diffuse reflectance)."], "structure": {"cell": {"a": 9.89, "b": 13.044, "c": 10.588, "beta": 102.39}, "sites": [["Cs", "4e", 0.1152, 0.1782, 0.1208], ["Cs", "4e", 0.3679, 0.6558, 0.8413], ["Cu", "4e", 0.0447, 0.0496, 0.4052], ["Cu", "4e", 0.4759, 0.5982, 0.4647], ["P", "4e", 0.2173, 0.0381, 0.8335], ["P", "4e", 0.2855, 0.5416, 0.1661], ["Se", "4e", 0.0012, 0.0807, 0.7561], ["Se", "4e", 0.1387, 0.6687, 0.1118], ["Se", "4e", 0.2457, 0.5761, 0.4891], ["Se", "4e", 0.2762, 0.076, 0.5151], ["Se", "4e", 0.348, 0.1757, 0.8783], ["Se", "4e", 0.498, 0.5921, 0.2451]], "relaxed_in": "r²SCAN+rVV10", "before_relaxation": {"source": "a calculated one from the Materials Project", "space_group": "P2_1/c", "cell": {"a": 10.213, "b": 13.502, "c": 11.028, "beta": 104.22}, "sites": [["Cs", "4e", 0.1114, 0.1798, 0.1167], ["Cs", "4e", 0.3674, 0.6534, 0.8398], ["Cu", "4e", 0.0456, 0.0469, 0.4044], ["Cu", "4e", 0.48, 0.5972, 0.4608], ["P", "4e", 0.2198, 0.0371, 0.8319], ["P", "4e", 0.2827, 0.5403, 0.1679], ["Se", "4e", 0.005, 0.0777, 0.7549], ["Se", "4e", 0.1351, 0.6626, 0.113], ["Se", "4e", 0.2551, 0.5739, 0.4838], ["Se", "4e", 0.2738, 0.0721, 0.5197], ["Se", "4e", 0.3456, 0.1723, 0.8799], ["Se", "4e", 0.4929, 0.5913, 0.2469]]}}, "notes_on_the_results": {"notes": ["Its formula gives only the ratio of its atoms. Judged by their distances, some form P2Se6 groups.", "Through its 3 Se, each Cu shares corners with 3 P. Through its 3 Se, each P shares corners with 3 Cu. That count leaves out Cs.", "The relaxed crystal is itself among the listed phases, one from the Materials Project, and the Materials Project or the COD lists a sample in its space group.", "No moments survive from a start with parallel spins.", "The band gap is indirect, from Γ to a point near k = (0.3, 0, 0.3). At their nearest, the two edges' k-points lie 0.29 Å⁻¹ apart. The least direct gap lies at Γ. Here k is in the reciprocal axes of the conventional cell."], "on_the_method": {"known_error": "On compounds with a large volume per atom in our tests, it missed measured formation enthalpies by 0.06 eV per atom and volumes by 1.7% on average. Its competing phases and elements may have used any of our builds. Put on one zero, their energies agreed within 0.13 meV per atom in nine of ten, but about one magnetic run in fifty ended in another state."}}, "run_times": {"relaxation_and_ground_state": ["The learned potential PET-MAD, first guess at the structure, which DFT may not use (48 atoms): 14 s on 4 vCPUs (AMD EPYC).", "r²SCAN+rVV10 single point, 2 runs (48 atoms): 48 s (8 k-points, spin-polarised) and 1.7 min (36 k-points) on 16 vCPUs (Intel Xeon).", "r²SCAN+rVV10 relaxation (48 atoms, 8 k-points, 6 steps): 64 s on 16 vCPUs (Intel Xeon).", "r²SCAN+rVV10 single point with band energies, 2 runs (48 atoms, 8 k-points): 65 s (bands at 24 k-points) and 82 s (bands at 29 k-points) on 16 vCPUs (Intel Xeon).", "Together these used 97 vCPU-minutes."]}}